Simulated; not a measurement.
{"what": "The passage of one Mg atom through monolayer 1H-TaS₂ with two S vacancies, one in each face and as close as they can be.", "series": ["Metals through monolayer 1H-TaS₂ with two S vacancies, one in each face and as close as they can be (the metal changes)", "Mg through openings in monolayer 1H-TaS₂ (the opening changes)", "Mg through sheets with two chalcogen vacancies, one in each face and as close as they can be (the sheet changes)"], "method": "Plane-wave PAW DFT in our DFT code, with a smooth cutoff about 330 eV, Gaussian smearing of 0.1 eV, a dipole correction and a search for lower electronic states at each minimum and top. Structures, and every value that names no other method, are from rev-vdW-DF2 on a shifted 2×2 k-mesh, at its own lattice constant. The values of r²SCAN+rVV10, RPBE are single points at those structures, and not their own minima or saddles. RPBE has no dispersion. In our tests r²SCAN+rVV10 made cells of this sheet magnetic with no guest, which is probably false and makes that method's values noisy. Each value under energies includes the change that rev-vdW-DF2 gave on a shifted 4×4 k-mesh. The periodic cell is neutral, with one guest, and the sheet free-standing, with no substrate, metal film or field. Energies are static, with no zero-point or thermal terms, and with collinear spin and no spin–orbit coupling.", "search": "The learned potential PET-MAD-S 1.6 proposed the structures: it dropped the atom on up to ten spots of each face (or of one, where they're alike) and put it at 16 random places in the sheet, all within 2.5 Å of the defect's middle, and relaxed 14 ways through, of which 1 had its minima relaxed in DFT. The minima and tops given here were then relaxed in rev-vdW-DF2, with every atom free and the cell fixed, the tops by a climbing elastic band. The atom was also dropped into the widest channel in rev-vdW-DF2 itself. The path is the lowest over all those hops, which may be joined through copies by symmetry. Hops that looked far lower than the highest weren't climbed. No path was tried on which the atom stays behind in place of one of the sheet's, so a lower route may exist.", "lab_check": "The barriers are unchecked, as we found no measured one for a metal's passage through a known opening. Against related measurements, mostly on supported sheets or bulk crystals, r²SCAN+rVV10 missed two of our marks. Taking a top under the free atom's energy plus 0.3 eV as passable, it gave 4 of 5 reported outcomes (3 of them inferred with DFT's help), but not the only one that was blocked, Au at bilayer silica. For K on graphene it gave a binding 46% (0.46 eV) stronger, and a height just over 7% lower, than those on graphite, against marks of 25% and 7%. It met our marks on 6 bond lengths in graphene's holes (1.2% off on average; 4 are EXAFS fits of N-doped carbon powders) and on adatoms' sites and magnetism (5 of 6 right, but not Co's site).", "known_errors": "The search can miss a lower path or minimum. A second one, with other random starts and twice the effort, moved 5 of 58 random cases' barriers by over 0.1 eV: one down by 0.4 eV (53%), and four up by 8 to 14%. Another learned potential led DFT to a barrier over 0.1 eV lower in 2 of 27 (by 4 to 5%), and to such a deeper minimum in 1 of 28 (by 7% of its binding). Cells about twice as large moved 10 barriers by 0.05 eV on average (1.5% of their mean, but 45% of the smallest), and their binding energies by up to 7%, though the cases that depend most on the k-mesh weren't among them. In 4 cases VASP, on the same structures, differed by up to 0.02 eV in the barrier (at most 8%) and up to 0.13 eV in the binding energy (29% of that one).", "definitions": "A minimum counts if the guest has pulled none of the sheet's atoms from its place and lies within 3.3 Å of the defect's axis, or else only where no other was found. A landing is the lowest such one that an atom dropped from that side relaxed into, which can lie within the sheet, or at which the proposed paths stopped at over 2.1 Å from the middle on that side, if the way from there has the same top. A barrier is the path's top over that landing, so it leaves out the energy to get away again afterwards. The binding energy is the free atom's and the empty sheet's, less that of the deepest minimum that counts, which needn't lie on the path. A height is over the sheet's middle plane, as that lies about the atom. The solid metal is hcp Mg.", "empty_sheet": {"cell": "Ta16S30", "unstrained_lattice_constant_A": 3.325, "faces_are_alike": true, "widest_straight_channel_radius_to_the_nuclei_A": 1.89, "cell_moment_muB": {"rev-vdW-DF2": 0.0, "r²SCAN+rVV10": 0.42, "RPBE": 0.0}, "work_function_of_the_upper_face_eV": 5.96, "about": "This is the lowest form that was found from starts near the plain cut. One whose atoms have hopped to other sites could be lower.", "largest_move_as_the_opening_relaxed_A": 0.08}, "free_atom_moment_muB": {"rev-vdW-DF2": 0.0, "r²SCAN+rVV10": 0.0, "RPBE": 0.0}, "energies": {"barrier_from_above_eV": {"rev-vdW-DF2": 2.29, "r²SCAN+rVV10": 2.33, "RPBE": 2.13}, "binding_energy_eV": {"rev-vdW-DF2": 2.4, "r²SCAN+rVV10": 2.75, "RPBE": 2.02}, "top_over_the_free_atom_eV": {"rev-vdW-DF2": -0.11, "r²SCAN+rVV10": -0.41, "RPBE": 0.12}, "deepest_minimum_over_the_solid_metal_eV": {"rev-vdW-DF2": -1.03}, "top_over_the_solid_metal_eV": {"rev-vdW-DF2": 1.26}, "deepest_minimum_over_an_adatom_on_the_perfect_sheet_eV": {"rev-vdW-DF2": 0.11, "r²SCAN+rVV10": -0.07, "RPBE": 0.03}, "top_over_an_adatom_on_the_perfect_sheet_eV": {"rev-vdW-DF2": 2.4, "r²SCAN+rVV10": 2.26, "RPBE": 2.17}}, "agreement": {"barrier_from_above": "The 3 functionals span 0.20 eV (9% of rev-vdW-DF2's value), and agree on the sign.", "binding_energy": "The 3 functionals span 0.73 eV (30% of rev-vdW-DF2's value), and agree on the sign.", "top_over_the_free_atom": "The 3 functionals span 0.53 eV (482% of rev-vdW-DF2's value), and differ in sign."}, "rates": {"about": "log₁₀ of the passages a second of an atom at the upper landing, by Arrhenius's law with an assumed, and not calculated, attempt frequency of 10¹³ per second. It leaves out getting away on the far side, and the atom's leaving by easier ways.", "at_100_C": {"rev-vdW-DF2": -17.9, "r²SCAN+rVV10": -18.5, "RPBE": -15.8, "spread_in_decades": 2.7}, "at_400_C": {"rev-vdW-DF2": -4.1, "r²SCAN+rVV10": -4.4, "RPBE": -2.9, "spread_in_decades": 1.5}}, "landing_from_above": {"height_A": 2.35, "nearest_neighbours_A": {"S": [2.54, 2.54], "Ta": [2.9, 2.9]}, "guest_hirshfeld_moment_muB": 0.0, "guest_bader_charge_e": 1.36, "largest_move_of_a_sheet_atom_A": 0.17, "cell_moment_muB": {"rev-vdW-DF2": 0.0, "r²SCAN+rVV10": 1.03, "RPBE": 0.61}, "work_function_of_the_upper_face_eV": 5.35}, "top_of_the_path": {"height_A": -0.74, "nearest_neighbours_A": {"S": [2.5], "Ta": [2.99, 3.01, 3.06]}, "guest_hirshfeld_moment_muB": 0.0, "guest_bader_charge_e": 1.39, "sheet_bonds_opened": ["S–Ta from 2.43 to 4.11 Å", "S–Ta from 2.52 to 4.62 Å"], "sheet_bonds_made": ["S–Ta from 5.34 to 2.78 Å", "S–Ta from 4.17 to 2.41 Å"], "largest_move_of_a_sheet_atom_A": 2.61, "cell_moment_muB": {"rev-vdW-DF2": 0.0, "r²SCAN+rVV10": 0.81, "RPBE": 0.0}, "work_function_of_the_upper_face_eV": 5.73, "energy_of_bending_the_sheet_alone_eV": 2.79}, "path": {"about": "From above to below, in rev-vdW-DF2, without the finer mesh. Energies count from the landing from above, and the images' include the smearing's entropy.", "steps": [{"minimum_eV": 0.0, "height_A": 2.35, "nearest_neighbours_A": {"S": [2.54, 2.54], "Ta": [2.9, 2.9]}}, {"hop": "climbed", "top_eV": 0.14, "images_height_A": [2.35, 2.36, 2.37, 2.35, 2.35], "images_eV": [0.0, 0.12, 0.14, 0.08, 0.01], "images_cell_moment_muB": [0, 0, 0, 0, 0]}, {"minimum_eV": 0.01, "height_A": 2.35, "nearest_neighbours_A": {"S": [2.54, 2.55], "Ta": [2.89, 2.9]}}, {"hop": "climbed", "top_eV": 1.84, "images_height_A": [2.35, 2.37, 2.06, 1.91, 1.77, 1.59, 1.46], "images_eV": [0.01, 0.14, 0.55, 1.64, 1.69, 1.86, 1.81], "images_cell_moment_muB": [0, 0, 0, 0, 0, 0, 0]}, {"minimum_eV": 1.8, "height_A": 1.46, "nearest_neighbours_A": {"S": [2.44, 2.56], "Ta": [3.04, 3.27]}}, {"hop": "climbed", "top_eV": 2.34, "images_height_A": [1.46, 0.5, -0.74, -1.55, -1.75, -1.98, -2.28, -2.36, -2.35], "images_eV": [1.81, 1.97, 2.35, 2.27, 1.94, 2.05, 0.66, 0.12, 0.01], "images_cell_moment_muB": [0, 0, 0, 0, 0, 0, 0, 0, 0], "its_dips_relaxed": [{"minimum_eV": 1.88, "height_A": -1.81, "nearest_neighbours_A": {"S": [2.72, 2.75, 2.81], "Ta": [2.96, 2.97, 3.29]}}]}, {"minimum_eV": 0.01, "height_A": -2.35, "nearest_neighbours_A": {"S": [2.54, 2.55], "Ta": [2.89, 2.9]}}, {"hop": "a copy of another by symmetry", "top_eV": 0.14, "images_height_A": [-2.35, -2.35, -2.37, -2.36, -2.35], "images_eV": [0.01, 0.08, 0.14, 0.12, 0.0], "images_cell_moment_muB": [0, 0, 0, 0, 0]}, {"minimum_eV": 0.0, "height_A": -2.35, "nearest_neighbours_A": {"S": [2.54, 2.54], "Ta": [2.9, 2.9]}}], "crosses_this_far_from_the_axis_A": 1.3}, "structures": {"about": "Cartesian positions in Å, from rev-vdW-DF2, of the guest and of 24 of the sheet's atoms about its way.", "cell": [[13.302, 0.0, 0.0], [-6.651, 11.52, 0.0], [0.0, 0.0, 17.0]], "empty": ["Ta -1.70 0.98 0.00", "Ta -3.27 3.82 0.00", "S -1.63 2.81 1.59", "S -1.63 2.81 -1.59", "Ta 1.66 -4.81 0.00", "Ta 0.00 -1.87 0.00", "S 1.60 -2.83 1.56", "S 1.60 -2.83 -1.56", "Ta 1.62 0.94 0.00", "S 3.25 0.03 1.56", "S 3.25 0.03 -1.56", "Ta -0.02 3.83 0.00", "S 1.65 2.81 1.55", "S 1.65 2.81 -1.55", "Ta 3.28 -1.90 0.00", "Ta 4.99 0.97 0.00", "Ta 3.32 3.88 0.00", "S 4.97 2.88 1.56", "S 4.97 2.88 -1.56", "S -3.25 0.01 1.59", "S -3.25 0.01 -1.59", "Ta -3.33 -1.90 0.00", "S -1.61 -2.83 1.55", "S -1.61 -2.83 -1.55"], "landing_from_above": ["Mg 0.00 1.02 2.33", "Ta -1.59 0.89 -0.08", "Ta -3.33 3.87 0.01", "S -1.64 2.81 1.58", "S -1.66 2.83 -1.56", "Ta 1.69 -4.81 0.02", "Ta 0.00 -1.78 0.02", "S 1.61 -2.81 1.56", "S 1.59 -2.82 -1.54", "Ta 1.59 0.89 -0.08", "S 3.23 0.02 1.53", "S 3.27 0.00 -1.59", "Ta 0.00 3.81 -0.01", "S 1.63 2.81 1.58", "S 1.66 2.83 -1.55", "Ta 3.31 -1.92 -0.01", "Ta 5.01 0.94 -0.01", "Ta 3.34 3.87 0.01", "S 4.98 2.86 1.56", "S 4.98 2.87 -1.54", "S -3.24 0.02 1.53", "S -3.28 0.01 -1.59", "Ta -3.30 -1.91 0.00", "S -1.61 -2.81 1.57", "S -1.59 -2.83 -1.53"], "top_of_the_path": ["Mg 0.82 0.64 -0.92", "Ta -1.97 0.93 0.19", "Ta -3.34 3.77 0.11", "S -1.59 2.81 1.69", "S -1.53 2.73 -1.43", "Ta 1.66 -4.77 0.03", "Ta -0.24 -2.09 0.00", "S 1.66 -2.65 1.39", "S 1.35 -2.98 -1.71", "Ta 3.71 1.07 -1.55", "S 3.16 0.15 0.59", "S 3.01 -0.74 -2.76", "Ta 0.07 3.85 0.13", "S 1.62 2.76 1.56", "S 1.94 2.73 -1.69", "Ta 3.25 -2.08 -0.51", "Ta 5.31 1.31 0.69", "Ta 3.26 3.97 0.22", "S 4.96 3.20 1.99", "S 5.07 3.03 -1.25", "S -3.42 -0.04 1.79", "S -3.45 0.01 -1.47", "Ta -3.45 -1.93 0.10", "S -1.73 -2.82 1.69", "S -1.83 -2.88 -1.56"]}, "run_times": ["relaxation with rev-vdW-DF2 in our DFT code (3 atoms): 9 s on 8 vCPUs (AMD EPYC).", "starting structures, relaxed by the learned potential PET-MAD-S 1.6 (46 atoms): 27 s on 4 vCPUs (AMD EPYC).", "rev-vdW-DF2 relaxations in our DFT code, with searches for lower electronic states, 20 runs (46 to 47 atoms): 79 to 246 s each on 16 vCPUs (AMD EPYC).", "a search for resting places and paths, by the learned potential PET-MAD-S 1.6 (47 atoms): 553 s on 8 vCPUs (Intel Xeon).", "rev-vdW-DF2 climbing elastic band in our DFT code, with a search for lower electronic states at its top, 3 runs (47 atoms): 337 to 481 s each on 16 vCPUs (AMD EPYC).", "single points in our DFT code, with searches for lower electronic states, by rev-vdW-DF2, r²SCAN+rVV10, RPBE, 4 runs (1 to 47 atoms): 27 to 3,278 s each on 16 vCPUs (AMD EPYC, Intel Xeon).", "single points in our DFT code, with searches for lower electronic states, by rev-vdW-DF2 (46 atoms): 102 s on 16 vCPUs (AMD EPYC).", "rev-vdW-DF2 relaxation of the solid metal in our DFT code (2 atoms): 11 s on 8 vCPUs (Intel Xeon)."]}